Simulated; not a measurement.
{"fragment": "CH2OH", "formula": "CH3O", "covered_by": "Cl*, 6 in the cell, or 5.6 a nm²", "face": "Rh(211)", "about": "Part of a network of reactions for the thermal atomic layer deposition of Rh on itself. The slab was cut from the crystal at rev-vdW-DF2's lattice (a = 3.811 Å), and is 8.4 Å thick, with its lowest 50% of atoms held. It has (111) terraces three atoms wide, between (100) steps. In rev-vdW-DF2's tests of this slab with Cl, CO and an adatom, a finer k-mesh than the energies' moved an energy of adsorption by up to 0.02 eV (1.3%), a wider cell (where the site was the same) by 0.006 eV (0.4%), and more held layers by 0.03 eV (1.7%), where the percentages are of those energies' mean size. The clean slab has no moment in rev-vdW-DF2, but r²SCAN+rVV10 has a magnetic state that is 2 meV an atom lower, which isn't used.", "method": "Plane-wave PAW DFT in our DFT code. rev-vdW-DF2 made the structures and vibrations, from starts that learned potentials proposed, and r²SCAN+rVV10, optB88-vdW and RPBE are single points on those structures. optB88-vdW is close kin to rev-vdW-DF2, so their agreement shows little. RPBE has no dispersion, so it binds large fragments too weakly, to the slab and to each other. A star marks what is adsorbed. Energies are electronic, with no zero-point energy unless they say so. PET-MAD ran with D3 dispersion. The slab is Rh72, with its lowest 36 atoms held, in a cell of 1.07 nm² by 25 Å, with a dipole correction. Its k-mesh is 2×2 shifted for structures and 3×3 for energies, which are extrapolated from a Gaussian smearing of 0.2 eV. Each energy had a search for lower electronic states. rev-vdW-DF2's also tested for a magnet, and the other methods have spin only where it found one. In a bond or a structure the slab's atoms are marked (s) and the layer's (l), and z is from the slab's highest atom under the layer alone. Atoms count as bonded within 1.22 times the sum of their covalent radii plus 0.1 Å, and hollows of different stacking aren't told apart. Wavenumbers are with the slab held still, so by the reduced mass the stretch of a bond to one of its atoms is too low, by up to about half where that atom is much the lighter. The layer is held still too, so the stretch of a heavy atom's bond to one of its light atoms can be several times too low. The layer's copies are spectators, and whatever the equation names is added to them. Every structure has that same count, which stay whole on the slab but are arranged anew, and its energy is taken against the layer alone, as its own search arranged it, which needn't be the lowest way. What is added can squeeze the spectators into the rest of a small cell, which can cost more than on a wide face at this coverage. Only a metal atom that is added, bare or in a complex, may bond to spectators, and not if one of its ligands is their like. Any other bond to one counts as another species, and so as another step. Whether such a layer would form, or last at a process's temperature, isn't tested here.", "the_layer_alone_in_rev-vdW-DF2": {"copies_by_their_bonds": {"Cl to 3 Rh": 3, "Cl to 2 Rh": 3}}, "known_errors": ["Against 9 binding energies of H, O and small molecules on Ru, Rh and Ir, derived from measurements, the mean absolute error was 0.33 eV (29% of the mean size) in rev-vdW-DF2, 0.49 (43%) in r²SCAN+rVV10, 0.33 (29%) in optB88-vdW and 0.29 (25%) in RPBE. In rev-vdW-DF2, all of them were too strong. RPBE's error is mostly that of NH₃ and two alkanes, which it binds too weakly or not at all. In rev-vdW-DF2, 7 differences between them of over 0.2 eV (0.61 on average) were 25% off, and 100% had the right sign. So rev-vdW-DF2 missed our pass mark (0.2 eV and 25%, with differences under 50% off and 85% right in sign). Trends between faces are barely tested. No measured case had a halogen, a precursor or a large ligand, or was on Mo or a compound.", "That check is of clean faces. Among spectators only two values were checked, water's binding among O on Ru and CO's barrier to burning among O on Rh (with 0.44 of a layer, against the measured 0.5), and the mean absolute error was 0.18 eV (20% of the mean size) in rev-vdW-DF2, 0.33 (37%) in r²SCAN+rVV10, 0.18 (21%) in optB88-vdW and 0.27 (30%) in RPBE. These are too few for a pass.", "A lower arrangement may exist. A fragment that is no step's reactant has seldom had such a start.", "Of 161 random states and tops on covered faces, a search twice as long from another seed found one lower by over 0.1 eV for 29 (18%), by 1.12 eV at most, and only a higher one for 25. It found one for 1 of the 2 that had none.", "In 14 random cases with no spin in the narrower cells, VASP's r²SCAN+rVV10 gave the saddles' heights over their two ends within 0.008 eV of this program's on average (1.0% of their mean size), and 0.04 eV at worst."], "search": "The learned potential PET-MAD relaxed 68 starts, and then 32 changes to the lowest. Some were set aside, as it bonded to a spectator (14 starts). Another learned potential relaxed the lowest again. DFT relaxed 5 of the proposed structures.", "reaction": "CH4(g) + H2O(g) → CH2OH* + 1.5 H2(g)", "its_energy_eV": {"covered": {"rev-vdW-DF2": 1.03, "r²SCAN+rVV10": 1.02, "optB88-vdW": 0.95, "RPBE": 1.96, "range": "1.01 eV, 81% of their mean size (0.08 eV without RPBE)", "signs": "agree"}, "clean": {"rev-vdW-DF2": 0.56, "r²SCAN+rVV10": 0.53, "optB88-vdW": 0.54, "RPBE": 1.35}}, "rise_from_the_clean_face_eV": {"rev-vdW-DF2": 0.47, "r²SCAN+rVV10": 0.49, "optB88-vdW": 0.41, "RPBE": 0.61, "range": "0.20 eV, 40% of their mean size (0.08 eV without RPBE)", "signs": "agree"}, "in_rev-vdW-DF2": {"bonded": "C to 1 Rh; O to 1 Rh", "bonded_on_the_clean_face": "C to 1 Rh; O to 1 Rh", "bonds_to_the_slab_Å": {"C1–Rh(s)": [2.08], "O4–Rh(s)": [2.2]}, "own_bonds_Å": {"C1–H2": 1.1, "C1–H3": 1.1, "C1–O4": 1.44, "O4–H5": 1.0}, "bader_charge_e": -0.01, "bader_charges_e": {"C1": 0.3, "H2": 0.06, "H3": 0.06, "O4": -1.02, "H5": 0.58}, "work_function_eV": {"the_layer_alone": 5.68, "with_it": 5.62}, "wavenumbers_cm-1": "160 165 222 321 496 638 714 865 1098 1125 1305 1390 2946 3033 3218", "to_the_nearest_spectators_Å": ["H5–Cl(l) 2.12", "H3–Cl(l) 3.18", "O4–Cl(l) 3.26"], "structure_Å": "C1 0.00 0.00 1.22; H2 0.75 0.42 1.90; H3 -0.25 -1.04 1.46; O4 -1.17 0.83 1.28; H5 -1.97 0.24 1.39; Rh(s) 0.78 0.06 -0.70; Rh(s) -1.28 1.74 -0.72; Cl(l) -3.34 -1.31 1.88; Cl(l) 0.62 -4.09 1.67; Cl(l) 0.53 3.55 1.91"}, "run_times": ["a search for a fragment's layers with the learned potential PET-MAD (90 atoms): 3,252 s on 16 vCPUs (AMD EPYC).", "anneals by molecular dynamics, and relaxations with a learned potential, and not DFT (78 atoms): 102 s on one shared H100.", "relaxations with a learned potential, and not DFT, 2 runs (78 to 83 atoms): 1 to 2 s each on one shared H100.", "rev-vdW-DF2 relaxation of a slab in our DFT code, 9 runs (78 to 83 atoms): 85 to 309 s each on 16 vCPUs (AMD EPYC, Intel Xeon).", "rev-vdW-DF2 single point on a slab in our DFT code, with a search for lower electronic states, 3 runs (78 to 83 atoms): 26 to 396 s each on 16 vCPUs (AMD EPYC).", "a search for a fragment's poses with the learned potential PET-MAD (77 atoms): 210 s on 16 vCPUs (AMD EPYC).", "a search for a fragment's poses among spectators with the learned potential PET-MAD (83 atoms): 273 s on 16 vCPUs (AMD EPYC).", "r²SCAN+rVV10 single point on a slab in our DFT code, with a search for lower electronic states, 2 runs (78 to 83 atoms): 223 to 249 s each on 16 vCPUs (AMD EPYC).", "optB88-vdW single point on a slab in our DFT code, with a search for lower electronic states, 2 runs (78 to 83 atoms): 74 to 85 s each on 16 vCPUs (AMD EPYC, Intel Xeon).", "RPBE single point on a slab in our DFT code, with a search for lower electronic states, 2 runs (78 to 83 atoms): 60 to 74 s each on 16 vCPUs (AMD EPYC).", "rev-vdW-DF2 force constants of an adsorbate by finite differences in our DFT code (83 atoms): 474 s on 16 vCPUs (AMD EPYC)."]}